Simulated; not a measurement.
{"formula": "Sm2Mn3Sb4S12", "space_group": "P-1", "property": "relaxed structure and ground state", "method": {"name": "vdW-DF2", "program": "VASP 6.6.1", "in_general": "The crystal is relaxed with density functional theory in VASP, a plane-wave PAW code, using vdW-DF2, a nonlocal van der Waals functional, with spin. DFT starts from a learned potential's guess (PET-MAD or PET-OMat) where that lies near the starting structure, and from the starting structure too where the guess goes far. A few collinear magnetic orders are tried wherever a moment survives, and the relaxation keeps the starting symmetry unless such an order lowers it. All this is at 0 K, for perfectly ordered crystals, without zero-point energy, spin–orbit coupling or a Hubbard U. VASP gives the energies, forces and stresses, and our own optimiser moves the atoms and the cell, with the stress corrected for the finite cutoff.", "caveats": ["Sm's empty 4f level may really lie below the conduction band, and narrow the gap.", "Holding 4f in the core can leave false steps in formation energy against La and Lu, which keep it in the valence. We haven't measured them in vdW-DF2. A frozen 4f shell overstates the lanthanides' contraction. In our r²SCAN tests against measured cells, insulators' volumes were typically 2% too large with Pr or Nd and 1 to 2% too small with Dy to Tm, against 0.5% too large with Y, La or Lu.", "This functional's exchange is a GGA's, which makes a magnetic insulator's gap far too narrow, or closes it. In our test rev-vdW-DF2 gave NiCl₂ 1.0 eV, where HSE06 gave 4.2.", "Our PAW files hold the 4f electrons of Sm in the core, as those of a trivalent ion, so its 4f moments and levels are left out unless a method treats that shell by name."]}, "notes": ["Sm is calculated as trivalent, with its 4f electrons held in the core, so their moment and levels are left out.", "This functional's exchange is a GGA's, which makes a magnetic insulator's gap far too narrow, or closes it. In our test rev-vdW-DF2 gave NiCl₂ 1.0 eV, where HSE06 gave 4.2."], "values": {"volume_Å3_per_atom": 24.52, "density_g_per_cm3": 4.31, "formation_energy_eV_per_atom": -0.889, "band_gap_eV": 1.02, "least_direct_gap_eV": 1.16, "magnetic_order_without_4f_moments": "antiferromagnetic", "net_spin_moment_without_4f_moments_μB_per_formula_unit": 0.0, "largest_atomic_spin_moment_without_4f_moments_μB": 4.18}, "structure": {"cell": {"a": 4.026, "b": 10.58, "c": 12.446, "alpha": 93.45, "beta": 97.62, "gamma": 100.42}, "sites": [["Sm", "2i", 0.1366, 0.3508, 0.8652], ["Mn", "1a", 0, 0, 0], ["Mn", "2i", 0.258, 0.0041, 0.387], ["Sb", "2i", 0.2701, 0.7409, 0.8198], ["Sb", "2i", 0.4516, 0.6613, 0.4408], ["S", "2i", 0.1152, 0.4771, 0.6526], ["S", "2i", 0.1373, 0.082, 0.1972], ["S", "2i", 0.1749, 0.8682, 0.5423], ["S", "2i", 0.2601, 0.4447, 0.1026], ["S", "2i", 0.4039, 0.8193, 0.023], ["S", "2i", 0.4736, 0.7946, 0.2797]], "relaxed_in": "vdW-DF2", "starting_structure": "a measured one from the Crystallography Open Database", "before_relaxation": {"space_group": "C2/m", "cell": {"a": 19.878, "b": 3.903, "c": 14.875, "beta": 126.63}, "sites": [["Sm", "4i", 0.24, 0, 0.1333], ["Mn", "2a", 0, 0, 0], ["Mn", "4i", 0.1987, 0, 0.3779], ["Sb", "4i", 0.1056, 0, 0.551], ["Sb", "4i", 0.4627, 0, 0.1893], ["S", "4i", 0.0561, 0, 0.1966], ["S", "4i", 0.1702, 0, 0.8946], ["S", "4i", 0.2549, 0, 0.7081], ["S", "4i", 0.348, 0, 0.5503], ["S", "4i", 0.3959, 0, 0.9754], ["S", "4i", 0.4107, 0, 0.346]]}}, "measured": ["The calculation began from the structure of COD 4316011 (Zhao et al., Inorganic Chemistry, 2010, doi:10.1021/ic9025206)."], "notes_on_the_results": {"notes": ["Relaxed Sm₂Mn₃Sb₄S₁₂: space group P-1, 21 atoms in the primitive cell, 24.52 Å³ per atom, 4.31 g/cm³", "The crystal began in space group C2/m with 21 atoms in the primitive cell, and lost some of that symmetry.", "Neighbours: Sm has 8 S at 2.91 to 3.10 Å. Mn1 has 6 S (2 at 2.51, 2 at 2.73 and 2 at 2.84 Å) [MnS₆ octahedron, uneven bonds, angles 84 to 96°]. Mn2 has 5 S at 2.45 to 2.85 Å [MnS₅ square pyramid]. Sb1 has 6 S at 2.57 to 3.29 Å [1 more S at 3.78 Å]. Sb2 has 4 S at 2.52 to 2.92 Å [SbS₄, all to one side, with angles of 86 to 163°; 1 more S at 3.35 Å]. S1 has 3 Sb (1 at 2.57, 1 at 2.79 and 1 at 3.29 Å) and 1 Sm at 3.03 Å. S2 has 2 Mn at 2.51 and 2.56 Å and 2 Sb at 2.70 and 2.80 Å. S3 has 3 Mn (1 at 2.45, 1 at 2.50 and 1 at 2.60 Å) and 1 Sb at 2.92 Å. S4 has 3 Sm (1 at 2.91, 1 at 2.95 and 1 at 3.01 Å) and 2 Sb at 2.93 and 3.07 Å. S5 has 1 Sb at 2.57 Å, 2 Mn at 2.73 and 2.84 Å and 2 Sm at 3.07 and 3.10 Å. S6 has 1 Sb at 2.52 Å, 1 Mn at 2.85 Å and 2 Sm at 2.96 and 3.06 Å. The shortest Mn–Mn distance is 3.22 Å, Mn–Sb 3.84 Å and Sb–Sb 3.86 Å.", "Formation energy: −0.889 eV per atom, from rhombohedral Sm (space group R-3m), antiferromagnetic γ-Mn (space group I4/mmm, not its usual form), rhombohedral Sb (space group R-3m) and orthorhombic S₈ (space group Fddd).", "Holding 4f in the core can leave false steps in formation energy against La and Lu, which keep it in the valence. We haven't measured them in vdW-DF2. A frozen 4f shell overstates the lanthanides' contraction. In our r²SCAN tests against measured cells, insulators' volumes were typically 2% too large with Pr or Nd and 1 to 2% too small with Dy to Tm, against 0.5% too large with Y, La or Lu. Sm's empty 4f level may really lie below the conduction band, and narrow the gap.", "Magnetism: antiferromagnetic, with no net moment. Spins are opposed in all of the Mn2–Mn2 pairs at 3.22 Å and in none at 3.71 Å. The spins form alternating (102) layers, 3.1 Å apart. The pairs that S bridges at over 140° are Mn–S–Mn at 4.79 Å (141°), all opposed. The moments within atomic spheres, whose radii are about 0.4 of each atom's shortest bond and so grow with it, are Mn1 ±4.18, Mn2 ±4.04 μB. Sm's 4f moment is left out, since its 4f electrons are held in the core.", "This is the lowest state found from 11 collinear starts. On the structure relaxed from parallel spins, rougher runs with fewer k-points give the states these energies in meV per Mn, by the share of pairs that are opposed: this order (half of Mn2–Mn2 at 3.59 Å, all of Mn1–Mn2 at 4.70 Å and half of Mn1–Mn1 at 10.59 Å), −56; all of Mn2–Mn2 at 3.59 Å, all of Mn1–Mn2 at 4.70 Å and all of Mn1–Mn1 at 10.59 Å, −43; all of Mn2–Mn2 at 3.59 Å, all of Mn1–Mn2 at 4.70 Å and none of Mn1–Mn1 at 10.59 Å, −42; parallel, 0. With each relaxed and with the full k-points, this state lies 91 meV per Mn below parallel spins. The list leaves out further states, from −40 up.", "Band gap (vdW-DF2): 1.02 eV, indirect. The least direct gap is 1.16 eV. That is in the zone of the magnetic cell, which is twice as large as the crystal's primitive cell and folds its bands."]}, "run_times": {"this_calculation": ["The learned potential PET-OMat, first guess at the structure, which DFT may not use (21 atoms): 16 s on 4 vCPUs (AMD EPYC).", "VASP, vdW-DF2 single point, 17 runs (spin-polarised): from 1.8 min (21 atoms, 12 k-points, light settings) to 26 min (42 atoms, 24 k-points) on 32 vCPUs, summing to 2.1 h.", "The learned potential PET-OMat, finite-difference Hessian to precondition DFT's relaxation, 2 runs: 10 s (21 atoms) and 13 s (42 atoms) on 4 vCPUs (Intel Xeon).", "VASP, vdW-DF2 relaxation, 2 runs (spin-polarised): 17 min (21 atoms, 24 k-points, 4 steps) and 3.6 h (42 atoms, 12 k-points, 16 steps) on 32 vCPUs (AMD EPYC).", "VASP, vdW-DF2 single point with band energies (42 atoms, 24 k-points, bands at 205 k-points, spin-polarised): 6.6 h on 32 vCPUs (AMD EPYC).", "Together these used 402 vCPU-hours."]}}